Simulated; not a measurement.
{"formula": "KNa3MoO5", "space_group": "C2/m", "property": "spin–orbit splittings at the band edges", "method": {"name": "r²SCAN with spin–orbit coupling", "program": "dft", "known_error": "In our tests on 11 semiconductors with no atom heavier than tellurium, r²SCAN's split-off energies were typically 5% under the measured ones (in Carrier and Wei, arXiv:cond-mat/0403409), while its gaps are usually too narrow, and its spin splittings have had only one test against measurement (Sakano et al., arXiv:1205.3005)."}, "notes": ["The bands, and so the gap, were made self-consistent with spin–orbit coupling, with no atom moved.", "The crystal has an inversion, which with time reversal keeps every level twofold, so no band's spins are split.", "Coordinates of k are in the reciprocal axes of the conventional cell.", "The remaining notes are on the crystal's structure and ground state.", "In a wide-gap oxide of Ti, V, Nb, Ta, Mo or W, the gap in r²SCAN is typically 0 to 15% below the measured edge of absorption, by our tests."], "values": {"r²SCAN_gap_without_the_coupling_eV": 3.43, "r²SCAN_gap_with_the_coupling_eV": 3.42, "valence_top_at": "zone-boundary point k = (0, 0, 0.5)", "conduction_bottom_at": "zone-boundary point k = (0, 0, 0.5)", "valence_spin_splitting_meV": 0, "valence_spin_splitting_coefficient_α_eV_Å": 0, "conduction_spin_splitting_meV": 0, "conduction_spin_splitting_coefficient_α_eV_Å": 0}, "structure": {"cell": {"a": 8.934, "b": 7.439, "c": 9.015, "beta": 104.07}, "sites": [["K", "4g", 0, 0.2493, 0], ["Na", "4i", 0.3099, 0, 0.2275], ["Na", "8j", 0.097, 0.2455, 0.3875], ["Mo", "4i", 0.1913, 0, 0.7595], ["O", "4i", 0.0222, 0, 0.242], ["O", "4i", 0.2451, 0, 0.9659], ["O", "4i", 0.4023, 0, 0.7507], ["O", "8j", 0.1644, 0.2178, 0.6562]], "relaxed_in": "r²SCAN", "starting_structure": "a calculated one from the Open Quantum Materials Database"}, "ground_state": {"method": "r²SCAN", "program": "dft", "energy_above_hull_meV_per_atom": 0, "magnetic_order": "none"}, "notes_on_the_results": {"notes": ["Without the coupling, neither edge is a threefold level that lies clear of the other bands, so no split-off energy is given."]}, "run_times": {"this_property": ["r²SCAN+SOC single point with band energies (20 atoms, 30 k-points, with a search for the band edges over many further k-points): 23 s on 16 vCPUs (Intel Xeon)."]}}